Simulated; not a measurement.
{"formula": "BaSeO4", "space_group": "P2_1/c", "property": "electric field gradients and quadrupole couplings", "method": {"name": "r²SCAN", "program": "dft", "known_error": "In our tests on 74 crystals, 83 quadrupole couplings of various elements lay typically 10% from the measured ones, and within 25% four times in five, though small ones can be far off."}, "notes": ["The gradients are for atoms at rest. Vzz is the tensor's principal value of largest size. A coupling is the size of eQVzz/h, for the isotope's tabulated quadrupole moment Q (Stone, IAEA, INDC(NDS)-0833, 2021). A site's number counts its element's sites in the structure's order.", "The remaining notes are on the crystal's structure and ground state.", "The gap in r²SCAN is typically 20 to 30% too narrow, by our tests."], "caution": "Some of these results are doubtful; see the notes after them.", "values": {"sites": {"Ba": {"Vzz_1e21_V_per_m2": 6.63, "asymmetry": 0.51, "isotope": "137Ba", "quadrupole_coupling_size_MHz": 37.9, "highest_NQR_line_MHz": 19.7}, "Se": {"Vzz_1e21_V_per_m2": 1.05, "asymmetry": 0.88}, "O1": {"Vzz_1e21_V_per_m2": 16.7, "asymmetry": 0.06, "Vzz_axis": "towards a neighbouring Se", "isotope": "17O", "quadrupole_coupling_size_MHz": 10.3, "highest_NQR_line_MHz": 3.09}, "O2": {"Vzz_1e21_V_per_m2": 17.1, "asymmetry": 0.06, "Vzz_axis": "towards a neighbouring Se", "isotope": "17O", "quadrupole_coupling_size_MHz": 10.6, "highest_NQR_line_MHz": 3.18}, "O3": {"Vzz_1e21_V_per_m2": 16.9, "asymmetry": 0.03, "Vzz_axis": "towards a neighbouring Se", "isotope": "17O", "quadrupole_coupling_size_MHz": 10.4, "highest_NQR_line_MHz": 3.13}, "O4": {"Vzz_1e21_V_per_m2": 17.1, "asymmetry": 0.06, "Vzz_axis": "towards a neighbouring Se", "isotope": "17O", "quadrupole_coupling_size_MHz": 10.6, "highest_NQR_line_MHz": 3.17}}}, "structure": {"cell": {"a": 7.165, "b": 7.687, "c": 9.114, "beta": 127.55}, "sites": [["Ba", "4e", 0.1774, 0.1618, 0.2809], ["Se", "4e", 0.3027, 0.6693, 0.1897], ["O", "4e", 0.1149, 0.6672, 0.6192], ["O", "4e", 0.2013, 0.5109, 0.2441], ["O", "4e", 0.3119, 0.6197, 0.018], ["O", "4e", 0.4272, 0.2225, 0.1359]], "relaxed_in": "r²SCAN", "starting_structure": "a calculated one from the Alexandria database"}, "ground_state": {"method": "r²SCAN", "program": "dft", "energy_above_hull_meV_per_atom": 6, "magnetic_order": "none"}, "notes_on_the_results": {"notes": ["By Löwdin's projections, O2's p orbital along the axis of Vzz holds 1.37 electrons, and the two across it 1.80 each on average; O3's p orbital along the axis of Vzz holds 1.37 electrons, and the two across it 1.79 each on average; O4's p orbital along the axis of Vzz holds 1.36 electrons, and the two across it 1.79 each on average. These counts move charge from anions to cations, so they compare only between sites with like neighbours, and to about 0.03 electron. In our tests such counts followed large changes of a gradient, but not always those of about 10%.", "Where the asymmetry is near 1, Vzz's sign and axis say little.", "The remaining notes are on the crystal's structure and ground state.", "The crystal lies 6 meV per atom above another structure of this formula, a measured one (COD 8102886) in space group Pnma."]}, "run_times": {"this_property": ["r²SCAN single point with electric field gradients (24 atoms, 96 k-points): 13 s on 16 vCPUs (AMD EPYC).", "r²SCAN single point (24 atoms, 96 k-points): 19 s on 16 vCPUs (AMD EPYC).", "Together these used 8.5 vCPU-minutes."]}}